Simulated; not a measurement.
{"formula": "Ca3Ga2Ge4O14", "space_group": "C2", "property": "band gap", "method": {"name": "HSE06, without phonons or spin–orbit coupling, but for the values that name the coupling", "program": "dft"}, "notes": ["Coordinates of k are in the reciprocal axes of the conventional cell."], "values": {"band_gap_eV": 5.08, "gap_type": "direct", "valence_top_at": "Γ", "conduction_bottom_at": "Γ", "least_direct_gap_eV": 5.08, "band_gap_with_spin_orbit_eV": 5.08}, "structure": {"cell": {"a": 13.868, "b": 8.166, "c": 4.97, "beta": 91.39}, "sites": [["Ca", "2a", 0, 0, 0], ["Ca", "4c", 0.2137, 0.3821, 0.9998], ["Ga", "4c", 0.1141, 0.7143, 0.4829], ["Ge", "2a", 0, 0.5912, 0], ["Ge", "2b", 0, 0.345, 0.5], ["Ge", "4c", 0.1688, 0.0919, 0.4663], ["O", "4c", 0.0351, 0.7608, 0.7634], ["O", "4c", 0.0681, 0.4384, 0.7556], ["O", "4c", 0.0713, 0.2045, 0.3127], ["O", "4c", 0.1095, 0.5579, 0.2168], ["O", "4c", 0.1539, 0.9033, 0.2997], ["O", "4c", 0.1651, 0.089, 0.8101], ["O", "4c", 0.2308, 0.6812, 0.6817]], "relaxed_in": "r²SCAN", "starting_structure": "a calculated one from the Materials Project"}, "ground_state": {"method": "r²SCAN", "program": "dft", "energy_above_hull_meV_per_atom": 31, "band_gap_eV": 3.95, "magnetic_order": "none"}, "notes_on_the_results": {"notes": ["The valence bands are as high at the zone-boundary point k = (0, 0, 0.5), to within 0.01 eV.", "Spin–orbit coupling doesn't change the gap in r²SCAN on this structure, and so is taken not to change HSE06's."], "on_the_method": {"known_error": "In our tests on crystals other than halides to which it gave 4 to 6 eV, HSE06 missed 14 measured band gaps by 0.4 eV on average, nearly always too narrow, and 28 edges of absorption by as much, either way."}}, "run_times": {"this_property": ["HSE06 single point with band energies (23 atoms, 36 k-points, bands at 3 k-points): 58 s on 16 vCPUs (AMD EPYC).", "r²SCAN+SOC single point with band energies (23 atoms, 36 k-points, with a search for the band edges over many further k-points): 2.1 min on 16 vCPUs (AMD EPYC).", "Together these used 50 vCPU-minutes.", "Of these, the runs added for a study of the band edges with spin–orbit coupling (methods run: r²SCAN+SOC) used 34 vCPU-minutes.", "A calculation may also rest on runs that weren't added for it."]}}